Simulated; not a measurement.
{"formula": "Ca5GaBr5", "space_group": "C2/m", "property": "refractive index and optical absorption", "method": {"name": "r²SCAN+rVV10 by independent particles, moved to HSE06's gap, without excitons, local fields, phonons or spin–orbit coupling", "program": "dft", "known_error": "In our tests on 54 crystals with direct gaps over 1.2 eV, it missed the refractive index measured below the gap by 3% on average, while Abbe numbers were about a quarter too high, and absorption near the edge was often only half the measured."}, "notes": ["The onsets share the error of HSE06's gap. In our tests on 150 semiconductors to which it gave 1 to 4 eV, HSE06 missed the measured gap by 0.3 eV on average, and was up to about 1 eV too narrow in ionic ones.", "Coordinates of k are in the reciprocal axes of the conventional cell."], "caution": "The crystal's structure or ground state is in some doubt; see the notes after the results.", "structure": {"cell": {"a": 14.124, "b": 5.885, "c": 8.587, "beta": 108.2}, "sites": [["Ca", "2a", 0, 0, 0], ["Ca", "4i", 0.3521, 0, 0.6902], ["Ca", "4i", 0.354, 0, 0.1614], ["Ga", "2b", 0, 0.5, 0], ["Br", "2d", 0, 0.5, 0.5], ["Br", "4i", 0.1795, 0, 0.8354], ["Br", "4i", 0.1992, 0, 0.3479]], "relaxed_in": "r²SCAN+rVV10", "starting_structure": "a guess, made by putting other elements into another crystal's structure, and relaxing or resizing it with learned potentials"}, "values": {"refractive_index_at_long_wavelengths": 2.62, "electronic_permittivity": 6.85, "refractive_index_at_589_nm": 2.56, "refractive_index_at_589_nm_by_polarisation": {"nearly perpendicular to the ab plane": 2.58, "along b": 2.54, "at 7° from a": 2.56}, "birefringence_at_long_wavelengths": 0.112, "birefringence_at_589_nm": 0.045, "abbe_number": null, "onset_of_direct_absorption_at_1_per_μm_eV": 1.21, "onset_above_band_gap_eV": 0.12, "onset_of_direct_absorption_at_10_per_μm_eV": 1.41, "direct_absorption_at_589_nm_per_μm": 29, "efficiency_of_an_ideal_solar_cell_0.5_μm_thick_by_direct_absorption_percent": 29.4}, "ground_state": {"method": "r²SCAN+rVV10", "program": "dft", "energy_above_hull_meV_per_atom": 14, "magnetic_order": "none"}, "notes_on_the_results": {"notes": ["Every transition is moved up by 0.35 eV, which makes the least direct gap 1.15 eV, as in HSE06. The band gap in HSE06 is 1.10 eV, and without phonons nothing is absorbed between the two.", "The transition across r²SCAN+rVV10's least direct gap, at the zone-boundary point k = (1, 0, 0), is weak: its Kane energy 2|p|²/m is 0.66 eV, as a mean over polarisations. That is summed over the 2 transitions within about 0.03 eV of the lowest. No transition at that point up to 3.0 eV higher has a mean Kane energy of 1 eV.", "Some polarisation reaches 1 per μm at 1.18 eV, and at 1.29 eV all of them do, a spread of 0.11 eV. The first polarisation lies at 5° from c and the last perpendicular to the bc plane, 86° apart.", "Up to 8 eV, the mean ε₂, smoothed by 0.1 eV, has peaks of 7.0 at 2.0 eV and 2.7 at 4.5 eV.", "Light of 589 nm lies above the direct gap, so the index there is the real part of a complex one, which we haven't tested and which can change fast with the wavelength. The mean index doesn't rise from 656 nm to 486, where it is 2.85 and 2.07, so it has no Abbe number.", "Sunlight (AM1.5G) offers 44.3 mA/cm² above the band gap of 1.10 eV, of which a film 500 nm thick on a mirror, with no reflection at its front, absorbs 39.8 by direct transitions. With only the radiative loss of a perfect absorber with that gap, a film's efficiency would be 29.4%.", "The remaining notes are on the crystal's structure and ground state.", "At its size, the gap in r²SCAN+rVV10 is typically 20 to 40% too narrow, by our tests, and can be under half the real one."]}, "run_times": {"this_property": ["HSE06 single point with band energies (11 atoms, 50 k-points, bands at 6 k-points): 18 s on 16 vCPUs (AMD EPYC).", "r²SCAN+rVV10 single point with independent-particle optics (11 atoms, 108 k-points, 134 bands, k·p interpolation between the k-points): 41 s on 16 vCPUs (Intel Xeon).", "r²SCAN+rVV10 single point with independent-particle optics (11 atoms, 108 k-points, 1 k-point for the optics, 43 empty bands): 26 s on 16 vCPUs (Intel Xeon).", "Together these used 23 vCPU-minutes."]}}